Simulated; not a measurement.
{"formula": "La2MgGeO6", "space_group": "R-3", "property": "quasiparticle band gap", "method": {"name": "G₀W₀ from r²SCAN with the DFT code's correction for the incomplete basis and the self-energy's off-diagonal terms, without phonons or spin–orbit coupling, but for the values that name the coupling", "program": "The DFT code, with the basis correction and the off-diagonal terms from", "known_error": "In our tests on 3 compounds of La or Th, G₀W₀ from r²SCAN with the basis correction and the off-diagonal terms missed 3 measured band gaps by 0.4 eV on average (by 7% in the median) and by 0.6 at worst, and was always too wide. Spin–orbit coupling was included in those tests."}, "notes": ["For the gap with spin–orbit coupling, each band edge is moved as the coupling moves it in r²SCAN.", "Excitons absorb light below this gap: by some tens of meV in a covalent semiconductor, by up to several tenths of an eV in an oxide, and by 1 to 4 eV where molecular ions or separate groups, such as NO₂⁻ or VO₄³⁻, hold them.", "Coordinates of k are in the reciprocal axes of the conventional cell."], "caution": "Some of these results are doubtful; see the notes after them.", "values": {"band_gap_eV": 6.6, "gap_type": "indirect", "valence_top_at": "zone-boundary point k = (0, 0.5, 1)", "conduction_bottom_at": "Γ", "least_direct_gap_eV": 6.71, "least_direct_gap_at": "Γ", "numerical_error_eV": 0.26, "quasiparticle_weight_at_valence_top": 0.78, "quasiparticle_weight_at_conduction_bottom": 0.81, "gap_between_the_same_states_in_r²SCAN_eV": 4.89, "gap_between_the_same_states_with_bare_exchange_eV": 16.8, "band_gap_with_spin_orbit_eV": 6.58, "least_direct_gap_with_spin_orbit_eV": 6.69}, "structure": {"cell": {"a": 5.521, "c": 13.334}, "sites": [["La", "6c", 0, 0, 0.2506], ["Mg", "3a", 0, 0, 0], ["Ge", "3b", 0, 0, 0.5], ["O", "18f", 0.0148, 0.4494, 0.2477]], "relaxed_in": "r²SCAN", "starting_structure": "a measured one from the Crystallography Open Database"}, "ground_state": {"method": "r²SCAN", "program": "dft", "energy_above_hull_meV_per_atom": 0, "band_gap_eV": 4.88, "magnetic_order": "none"}, "notes_on_the_results": {"notes": ["In r²SCAN the valence-band top is at the zone-boundary point k = (0.5, 0, 0.5), where G₀W₀'s band is too near its own top to tell which is higher.", "On 64 k-points, with the screening and the empty bands cut off at 100 eV, G₀W₀'s gap is an unconverged 7.01 eV between the two states that form the edges with the basis correction, but before the bands mix. Extrapolating the mesh, from 27 and 64 points, changes that by +0.01 eV. The DFT code's own correction for the incomplete basis, taken from two further runs on that finer mesh, one without it and one with it and with the program's own choice of bands and screening cutoff, changes it by +0.08 eV. The self-energy's off-diagonal terms, which let the bands mix, are from one more run on that mesh, with more bands, and change the gap by −0.50 eV. The numerical error is about ±0.26 eV, mostly from the basis. The basis's share of that error isn't measured for this crystal, but is taken as 40% of the correction, and at least 0.25 eV. That of the mixing is taken as 1% of the gap.", "r²SCAN can mix the empty f levels of La with the d levels, which the off-diagonal terms can undo.", "The weights Z, the gaps between the same states and any remark on the bands' order are for the states before they mix.", "The compact f levels of La converge very slowly with the basis in GW, so where they form a band edge, the gap rests on the DFT code's correction for that basis, and may be off by a few tenths of an eV.", "Spin–orbit coupling changes r²SCAN's gap by under 0.02 eV.", "The quasiparticle equation is linearised, but for the off-diagonal terms' effect, which is the difference between its roots with and without them. The weights Z are from the runs without the basis correction.", "The DFT code gives the quasiparticle levels and their correction for the basis, and our own scripts extrapolate them in k-points and interpolate them onto a denser mesh of k-points.", "The remaining notes are on the crystal's structure and ground state.", "The crystal's relaxation began in space group R3 with 10 atoms in the primitive cell, and ended within 0.03 Å of the higher symmetry of space group R-3."]}, "run_times": {"this_property": ["G₀W₀@r²SCAN quasiparticle energies with their ground state, 2 runs (10 atoms, 307 bands, 100 eV screening cutoff): 17 s (3×3×3 k-mesh) and 49 s (4×4×4 k-mesh) on 4 vCPUs (AMD EPYC).", "r²SCAN single point with band energies (10 atoms, 80 k-points, bands at 13 k-points): 7 s on 4 vCPUs (Intel Xeon).", "G₀W₀@r²SCAN quasiparticle energies without the basis correction, with their ground state (10 atoms, 4×4×4 k-mesh, 307 bands, 100 eV screening cutoff): 88 s on 4 vCPUs (Intel Xeon).", "G₀W₀@r²SCAN quasiparticle energies with the basis correction, with their ground state (10 atoms, 4×4×4 k-mesh, 255 bands, 100 eV screening cutoff): 91 s on 4 vCPUs (Intel Xeon).", "G₀W₀@r²SCAN quasiparticle energies with the basis correction and off-diagonal terms, with their ground state (10 atoms, 4×4×4 k-mesh, 305 bands, 100 eV screening cutoff): 12 min on 4 vCPUs (Intel Xeon).", "r²SCAN+SOC single point with band energies (10 atoms, 80 k-points, with a search for the band edges over many further k-points): 15 s on 16 vCPUs (AMD EPYC).", "Together these used 67 vCPU-minutes."]}}